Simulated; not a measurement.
{"formula": "C11H11N3O4", "space_group": "P-1", "property": "spin–orbit splittings at the band edges", "method": {"name": "r²SCAN with spin–orbit coupling", "program": "dft", "known_error": "In our tests on 11 semiconductors with no atom heavier than tellurium, r²SCAN's split-off energies were typically 5% under the measured ones (in Carrier and Wei, arXiv:cond-mat/0403409), while its gaps are usually too narrow, and its spin splittings have had only one test against measurement (Sakano et al., arXiv:1205.3005)."}, "notes": ["The bands, and so the gap, were made self-consistent with spin–orbit coupling, with no atom moved.", "The crystal has an inversion, which with time reversal keeps every level twofold, so no band's spins are split.", "Coordinates of k are in the reciprocal axes of the conventional cell.", "The remaining notes are on the crystal's structure and ground state.", "In a crystal of molecules, the gap in r²SCAN+rVV10 was typically 35 to 45% narrower than by G₀W₀ in our tests."], "structure": {"cell": {"a": 6.453, "b": 7.014, "c": 11.573, "alpha": 80.42, "beta": 88.6, "gamma": 76.09}, "sites": [["C", "2i", 0.1366, 0.0975, 0.1818], ["C", "2i", 0.144, 0.0904, 0.3025], ["C", "2i", 0.2149, 0.4283, 0.6264], ["C", "2i", 0.2199, 0.4162, 0.7473], ["C", "2i", 0.2443, 0.761, 0.2075], ["C", "2i", 0.2516, 0.2574, 0.5754], ["C", "2i", 0.257, 0.7533, 0.3281], ["C", "2i", 0.2661, 0.2294, 0.8175], ["C", "2i", 0.2931, 0.0698, 0.6461], ["C", "2i", 0.2964, 0.5712, 0.1591], ["C", "2i", 0.3045, 0.056, 0.768], ["H", "2i", 0.0917, 0.2389, 0.1234], ["H", "2i", 0.1014, 0.2262, 0.3394], ["H", "2i", 0.1848, 0.5734, 0.5714], ["H", "2i", 0.197, 0.5489, 0.7871], ["H", "2i", 0.2367, 0.7217, -0.0081], ["H", "2i", 0.2546, 0.2676, 0.481], ["H", "2i", 0.2991, 0.461, 0.0074], ["H", "2i", 0.2869, 0.0794, 0.974], ["H", "2i", 0.2844, 0.9181, 0.5204], ["H", "2i", 0.3113, 0.6117, 0.3852], ["H", "2i", 0.4529, 0.7748, 0.8084], ["O", "2i", 0.2775, 0.2164, 0.936], ["O", "2i", 0.3269, 0.8966, 0.6048], ["O", "2i", 0.3469, 0.8783, 0.8426], ["O", "2i", 0.3595, 0.4111, 0.2264], ["N", "2i", 0.1886, 0.9338, 0.1336], ["N", "2i", 0.2083, 0.919, 0.3754], ["N", "2i", 0.2682, 0.5865, 0.044]], "relaxed_in": "r²SCAN+rVV10", "starting_structure": "a measured one from the Crystallography Open Database"}, "values": {"r²SCAN_gap_without_the_coupling_eV": 2.03, "r²SCAN_gap_with_the_coupling_eV": 2.03, "valence_top_at": "near k = (−0.08, 0.04, 0.12)", "conduction_bottom_at": "near k = (0.42, 0, 0.17)", "valence_spin_splitting_meV": 0, "valence_spin_splitting_coefficient_α_eV_Å": 0, "conduction_spin_splitting_meV": 0, "conduction_spin_splitting_coefficient_α_eV_Å": 0}, "ground_state": {"method": "r²SCAN+rVV10", "program": "dft", "energy_above_hull_meV_per_atom": 226, "magnetic_order": "none"}, "notes_on_the_results": {"notes": ["Without the coupling, neither edge is a threefold level that lies clear of the other bands, so no split-off energy is given.", "The remaining notes are on the crystal's structure and ground state.", "Its volume ends 6% smaller than in the measured structure from which it began. The calculation leaves out thermal and zero-point expansion."]}, "run_times": {"this_property": ["r²SCAN single point, 2 runs (58 atoms): 10 s (18 k-points) and 43 s (90 k-points) on 16 vCPUs (Intel Xeon).", "r²SCAN single point with band energies, 3 runs (58 atoms, 18 k-points): from 13 s (bands at 15 k-points) to 34 s (bands at 111 k-points) on 16 vCPUs (Intel Xeon), summing to 79 s.", "r²SCAN+SOC single point with band energies (58 atoms, 18 k-points, with a search for the band edges over many further k-points): 41 s on 16 vCPUs (Intel Xeon).", "Together these used 46 vCPU-minutes."]}}